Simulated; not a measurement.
{"formula": "MgMn2I6", "space_group": "C2/m", "property": "altermagnetism and spin splitting", "method": {"name": "r²SCAN+U+rVV10 (U = 1.7 eV on Mn)", "program": "dft", "known_error": "Its classing of a given order agreed with a second analysis for all 137 antiferromagnets in our tests, so it is as sure as the calculated order and structure."}, "notes": ["These values belong to the calculated collinear order, which may well not be the real one, and another order would have others.", "The values leave out spin–orbit coupling.", "The remaining notes are on the crystal's structure and ground state.", "In our tests on five chlorides and bromides, the gap in r²SCAN with a U was up to 1.5 eV too narrow.", "With spin–orbit coupling a gap in r²SCAN+U+rVV10 is usually too narrow, so it needn't be nearer the real one than the gap without.", "r²SCAN+U+rVV10 can choose the wrong magnetic order, or give one to a crystal that really has none."], "caution": "The crystal's structure or ground state is in some doubt; see the notes after the results.", "values": {"is_altermagnet": false, "largest_spin_moment_within_a_sphere_μB": 4.63}, "structure": {"cell": {"a": 18.236, "b": 4.148, "c": 8.384, "beta": 104.14}, "sites": [["Mg", "2a", 0, 0, 0], ["Mn", "4i", 0.3334, 0, 0.6667], ["I", "4i", 0.1652, 0, 0.0878], ["I", "4i", 0.1684, 0, 0.5789], ["I", "4i", 0.4984, 0, 0.7541]], "relaxed_in": "r²SCAN+U+rVV10 (U = 1.7 eV on Mn)", "starting_structure": "a calculated one from the Alexandria database"}, "ground_state": {"method": "r²SCAN+U+rVV10", "program": "dft", "energy_above_hull_meV_per_atom": 0, "magnetic_order": "antiferromagnetic"}, "notes_on_the_results": {"notes": ["In the calculated order, spins are parallel out to 4.15 Å, and opposed in 1/3 of the Mn–Mn pairs at 7.18 Å and in 2/3 at 7.29 Å. The real crystal's pattern can be another.", "It isn't an altermagnet, since a translation takes one spin's atoms to the other's, which makes the two spins' bands the same at every k-point. None of the orders that were searched is one.", "The remaining notes are on the crystal's structure and ground state.", "The ground state's band edges weren't searched for again with spin–orbit coupling, so its gap with that may be too wide."]}}